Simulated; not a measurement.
{"material": "amorphous SiO₂/largely crystalline HfO₂ with an oxide layer of 75% B and 25% La", "family": "dipole layers between amorphous silica and largely crystalline hafnia", "design": {"dopant": "B", "codopant": "La", "share": 25}, "added_cations_1e14_per_cm2": {"B": 5.44, "La": 1.81}, "method": "Learned potentials made this structure. NEP89 quenched the two films, and PET-MAD relaxed them, and then, with every mass set to 25 u, melted the middle of the stack at 5000 K, held it at 3200 K for 4.5 ps, cooled it to 1400 K in 9 ps and then to 100 K, and relaxed it. r²SCAN at 500 eV (PAW, Γ point, dipole correction) then relaxed it for up to 12 steps, towards 0.12 eV/Å. Atoms tagged 0 stayed where the potentials put them, and those tagged 2 moved as one body. The undoped stacks' and crystalline oxides' values were calculated beforehand in the DFT code, with the same PAW files. A threshold shift is the vacuum step of a blank, which is the same stack with a layer of HfO₂, less this stack's.", "check_against_measurements": "This method missed its check: for six elements, differences between mean shifts were 0.32 V off, where 0.25 was allowed and predicting no change gives 0.44. That supports a large change's direction, and not its size. The other quantities are unchecked.", "limits": "There is no silicon channel, gate metal or fixed charge, and the layer was put at the interface by hand. The potentials have no explicit long-range electrostatics. PET-MAD's energies favour large dipoles more than r²SCAN's do, so it probably exaggerates differences between layers. The slab's free faces can set its gap. The melt's height is fixed by an assumed volume for each oxide, which the added thickness mostly repeats.", "note": "This is one small glass. Its step scatters from glass to glass by 0.6 to 1.2 V, depending on the layer, so only the mean of many is a prediction. A state's shares are as the DFT code divides it among the atoms, and another division would give other shares.", "zero_of_the_shifts": "The blank only adds HfO₂ to HfO₂, which should shift nothing, yet its vacuum step lies 0.26 ± 0.05 V from that of the stack with no layer, for an unknown cause. So the zero of these shifts is unsure by about that much, and those from the blank were mostly more negative than the measured ones.", "threshold_shift_of_all_cells_V": {"mean": -0.348, "standard_error": 0.078, "cells": 126, "mean_from_the_stack_with_no_layer": -0.085}, "r2SCAN": {"vacuum_step_hafnia_less_silica_eV": -1.068, "slab_gap_eV": 4.251, "highest_filled_state_shares": {"O": 0.95, "Si": 0.0, "Hf": 0.03, "La": 0.01, "B": 0.01}, "lowest_empty_state_shares": {"O": 0.39, "Si": 0.0, "Hf": 0.61, "La": 0.0, "B": 0.0}, "threshold_shift_V": -0.271, "largest_force_left_eV_per_angstrom": 0.081, "dopants": {"B": {"effective_coordination_number": 3.1, "oxygen_bond_angstrom": 1.387, "share_of_its_oxygens_on_Si": 0.39, "share_of_its_oxygens_on_Hf": 0.61}, "La": {"effective_coordination_number": 6.21, "oxygen_bond_angstrom": 2.448, "share_of_its_oxygens_on_Si": 0.31, "share_of_its_oxygens_on_Hf": 1.0}}, "Si_O_Si_bridges": 42, "oxygens_on_one_Si": 12, "O_O_bonds": 0}, "structure_from_the_learned_potentials": {"cell_angstrom": [10.5, 10.5, 29.0], "elements": "O Si O O O O Si O O O Si O O O Si O O Si O Si O Si O O O Si O Si Si O Si Si O O O O Si O O O O O Si O O O O O Si Si Si Si O O O O O O O O Si O O Si Si Si O O Si O Si O Hf O O O Hf Hf Hf O O O Hf Hf O O O Hf Hf O O Hf O O O O Hf O O Hf Hf Hf O O O O O O Hf O Hf O O O O O Hf O Hf Hf O Hf O Hf O O O O O O Hf O Hf O O O O O Hf Hf O O O O O O O O O O La O O O B O La O B B B B B O", "tags": "10101111011001011011101010001011110111000010000100101010010000010110110022222221112212211212111112211222112221112121212121212121221122121211121111111111111111111111", "positions_angstrom": [[6.966, 2.82, 19.618], [9.276, 6.598, 8.791], [1.45, 10.003, 10.257], [2.996, 5.014, 5.074], [8.269, 10.112, 10.524], [5.618, 8.167, 13.896], [9.903, 3.613, 14.389], [7.872, 8.884, 12.754], [1.563, 6.036, 6.805], [8.424, 6.324, 10.155], [1.336, 8.9, 11.451], [9.256, 2.443, 7.359], [2.486, 1.594, 8.799], [9.694, 0.248, 12.713], [8.118, 1.306, 7.248], [8.694, 2.131, 10.642], [4.473, 2.961, 12.127], [5.619, 5.34, 8.345], [3.629, 0.808, 10.961], [2.748, 0.322, 9.75], [10.151, 4.348, 10.853], [3.418, 9.474, 7.328], [2.625, 3.78, 13.729], [8.483, 7.932, 8.273], [4.365, 0.505, 13.282], [4.455, 5.193, 5.777], [5.246, 6.572, 5.415], [1.819, 4.564, 6.142], [4.76, 1.36, 11.93], [4.248, 5.209, 7.435], [3.073, 10.15, 13.854], [1.065, 4.13, 10.11], [9.5, 3.055, 12.948], [0.022, 2.298, 15.203], [0.328, 7.123, 8.738], [6.842, 6.553, 12.292], [9.018, 9.562, 11.86], [1.842, 5.558, 10.03], [0.644, 3.569, 8.646], [4.739, 2.2, 7.491], [10.146, 8.079, 6.364], [4.772, 8.794, 6.752], [7.085, 7.671, 13.458], [6.522, 4.073, 7.826], [7.016, 1.912, 6.214], [3.622, 9.763, 8.931], [6.17, 6.789, 7.873], [6.227, 1.178, 11.23], [5.922, 2.996, 6.735], [5.887, 7.631, 6.5], [7.559, 1.047, 10.259], [8.675, 8.676, 6.847], [1.881, 9.709, 12.775], [8.685, 10.321, 6.896], [2.033, 3.26, 11.105], [0.257, 4.085, 6.038], [2.465, 3.141, 6.663], [7.942, 7.319, 14.811], [2.119, 8.528, 7.181], [7.323, 1.287, 8.662], [10.026, 3.853, 7.492], [3.101, 0.407, 6.595], [5.366, 3.873, 5.475], [7.144, 5.703, 10.952], [0.922, 7.451, 7.244], [8.972, 3.45, 11.493], [7.59, 4.261, 11.527], [9.201, 5.213, 7.892], [3.124, 3.859, 12.178], [5.826, 5.452, 9.972], [3.167, 1.871, 7.343], [7.318, 8.254, 6.01], [9.719, 2.375, 22.396], [8.364, 9.379, 23.857], [3.114, 5.874, 23.867], [8.364, 5.874, 23.858], [9.732, 5.874, 22.39], [7.063, 4.122, 23.496], [9.732, 9.376, 22.388], [10.258, 8.531, 11.541], [4.459, 6.828, 15.514], [1.409, 8.638, 19.494], [1.817, 7.624, 23.496], [7.069, 7.625, 23.488], [4.241, 7.543, 18.189], [8.306, 0.639, 21.906], [5.914, 2.377, 23.924], [8.892, 2.149, 16.83], [8.513, 7.577, 19.567], [3.056, 4.117, 21.915], [9.694, 2.318, 20.162], [1.81, 0.627, 23.504], [9.023, 4.02, 17.884], [5.691, 0.704, 18.824], [9.36, 7.828, 17.773], [10.384, 8.86, 15.087], [5.593, 9.105, 18.268], [0.662, 2.375, 23.926], [5.585, 4.122, 22.112], [5.522, 2.777, 18.048], [2.846, 4.2, 19.823], [4.48, 5.875, 22.394], [0.336, 4.122, 22.113], [5.924, 5.88, 23.916], [4.459, 1.806, 16.481], [0.922, 0.411, 19.58], [3.068, 7.627, 21.912], [5.584, 0.629, 22.112], [4.468, 2.376, 22.403], [0.219, 2.012, 17.909], [3.033, 0.751, 19.802], [4.105, 5.792, 20.373], [5.925, 9.373, 23.918], [4.14, 2.435, 20.203], [5.595, 7.626, 22.1], [4.047, 9.407, 20.148], [7.063, 0.628, 23.495], [8.46, 0.673, 18.168], [4.479, 9.376, 22.396], [0.056, 0.163, 14.458], [3.106, 2.378, 23.884], [3.009, 7.491, 19.773], [8.307, 4.116, 21.908], [8.46, 4.289, 19.716], [0.673, 5.878, 23.92], [6.913, 8.243, 17.134], [3.113, 9.378, 23.868], [2.409, 4.879, 15.785], [0.336, 0.629, 22.113], [3.055, 0.638, 21.917], [3.781, 5.781, 17.094], [8.894, 0.324, 15.668], [1.811, 4.122, 23.503], [8.356, 2.377, 23.875], [4.85, 9.941, 16.608], [0.346, 7.626, 22.103], [7.416, 5.938, 19.085], [8.319, 7.627, 21.902], [7.522, 0.761, 19.796], [8.683, 8.797, 16.178], [9.631, 5.923, 20.314], [0.672, 9.372, 23.919], [3.534, 3.724, 18.017], [7.105, 9.161, 19.739], [2.242, 7.558, 11.277], [3.265, 5.478, 11.904], [5.511, 4.842, 17.297], [9.743, 9.327, 20.226], [8.643, 3.981, 15.261], [6.982, 2.659, 16.811], [2.117, 2.422, 16.535], [3.071, 0.512, 17.814], [0.548, 4.779, 14.307], [2.129, 0.577, 14.825], [2.448, 6.221, 11.065], [3.469, 8.763, 14.559], [7.56, 5.554, 16.634], [2.265, 5.86, 18.695], [4.187, 0.545, 16.921], [0.353, 1.919, 19.334], [0.49, 9.6, 19.711], [4.537, 7.905, 14.697], [1.884, 4.591, 14.574], [1.606, 2.567, 19.752]]}, "structure_after_r2SCAN": {"cell_angstrom": [10.5, 10.5, 29.0], "elements": "O Si O O O O Si O O O Si O O O Si O O Si O Si O Si O O O Si O Si Si O Si Si O O O O Si O O O O O Si O O O O O Si Si Si Si O O O O O O O O Si O O Si Si Si O O Si O Si O Hf O O O Hf Hf Hf O O O Hf Hf O O O Hf Hf O O Hf O O O O Hf O O Hf Hf Hf O O O O O O Hf O Hf O O O O O Hf O Hf Hf O Hf O Hf O O O O O O Hf O Hf O O O O O Hf Hf O O O O O O O O O O La O O O B O La O B B B B B O", "tags": "10101111011001011011101010001011110111000010000100101010010000010110110022222221112212211212111112211222112221112121212121212121221122121211121111111111111111111111", "positions_angstrom": [[7.046, 2.788, 19.603], [9.276, 6.598, 8.791], [1.463, 9.998, 10.259], [2.996, 5.014, 5.074], [8.294, 10.103, 10.517], [5.707, 8.149, 13.924], [9.967, 3.576, 14.362], [7.92, 8.841, 12.732], [1.563, 6.036, 6.805], [8.413, 6.321, 10.141], [1.364, 8.879, 11.441], [9.256, 2.443, 7.359], [2.486, 1.594, 8.799], [9.729, 0.224, 12.704], [8.118, 1.306, 7.248], [8.726, 2.118, 10.622], [4.48, 2.941, 12.124], [5.619, 5.34, 8.345], [3.646, 0.809, 10.95], [2.754, 0.324, 9.753], [10.152, 4.362, 10.833], [3.418, 9.474, 7.328], [2.644, 3.749, 13.734], [8.483, 7.932, 8.273], [4.41, 0.453, 13.255], [4.455, 5.193, 5.777], [5.246, 6.572, 5.415], [1.819, 4.564, 6.142], [4.784, 1.342, 11.921], [4.248, 5.209, 7.435], [3.131, 10.088, 13.836], [1.071, 4.131, 10.11], [9.536, 3.046, 12.92], [0.117, 2.264, 15.148], [0.328, 7.123, 8.738], [6.849, 6.523, 12.285], [9.054, 9.542, 11.845], [1.854, 5.552, 10.025], [0.644, 3.569, 8.646], [4.739, 2.2, 7.491], [10.146, 8.079, 6.364], [4.772, 8.794, 6.752], [7.15, 7.628, 13.45], [6.522, 4.073, 7.826], [7.016, 1.912, 6.214], [3.622, 9.763, 8.931], [6.17, 6.789, 7.873], [6.251, 1.175, 11.221], [5.922, 2.996, 6.735], [5.887, 7.631, 6.5], [7.583, 1.038, 10.257], [8.675, 8.676, 6.847], [1.907, 9.693, 12.767], [8.685, 10.321, 6.896], [2.03, 3.251, 11.109], [0.257, 4.085, 6.038], [2.465, 3.141, 6.663], [8.039, 7.255, 14.774], [2.119, 8.528, 7.181], [7.323, 1.287, 8.662], [10.026, 3.853, 7.492], [3.101, 0.407, 6.595], [5.366, 3.873, 5.475], [7.148, 5.682, 10.942], [0.922, 7.451, 7.244], [8.991, 3.44, 11.474], [7.6, 4.238, 11.501], [9.201, 5.213, 7.892], [3.13, 3.836, 12.184], [5.822, 5.441, 9.968], [3.167, 1.871, 7.343], [7.318, 8.254, 6.01], [9.813, 2.338, 22.374], [8.458, 9.342, 23.835], [3.207, 5.838, 23.845], [8.458, 5.838, 23.836], [9.826, 5.837, 22.368], [7.156, 4.085, 23.474], [9.826, 9.339, 22.366], [10.287, 8.506, 11.519], [4.525, 6.776, 15.493], [1.528, 8.644, 19.486], [1.911, 7.588, 23.474], [7.163, 7.589, 23.466], [4.354, 7.489, 18.172], [8.399, 0.602, 21.884], [6.008, 2.34, 23.902], [8.99, 2.104, 16.818], [8.616, 7.538, 19.544], [3.15, 4.08, 21.893], [9.785, 2.295, 20.135], [1.903, 0.59, 23.482], [9.089, 3.984, 17.864], [5.809, 0.66, 18.763], [9.46, 7.78, 17.746], [10.475, 8.799, 15.01], [5.692, 9.066, 18.228], [0.755, 2.338, 23.904], [5.678, 4.086, 22.09], [5.609, 2.728, 18.021], [2.935, 4.162, 19.807], [4.573, 5.838, 22.372], [0.43, 4.086, 22.091], [6.018, 5.843, 23.894], [4.541, 1.755, 16.444], [0.989, 0.402, 19.546], [3.162, 7.59, 21.89], [5.677, 0.592, 22.09], [4.561, 2.34, 22.381], [0.316, 2.009, 17.884], [3.097, 0.712, 19.794], [4.198, 5.756, 20.351], [6.019, 9.337, 23.896], [4.223, 2.388, 20.17], [5.688, 7.59, 22.078], [4.159, 9.375, 20.122], [7.156, 0.591, 23.473], [8.583, 0.64, 18.17], [4.573, 9.34, 22.374], [0.15, 0.112, 14.423], [3.199, 2.341, 23.862], [3.112, 7.461, 19.749], [8.4, 4.079, 21.886], [8.538, 4.252, 19.694], [0.766, 5.842, 23.898], [7.012, 8.24, 17.068], [3.207, 9.341, 23.846], [2.456, 4.865, 15.781], [0.429, 0.593, 22.091], [3.148, 0.602, 21.895], [3.866, 5.741, 17.081], [9.018, 0.262, 15.666], [1.905, 4.085, 23.481], [8.45, 2.34, 23.853], [4.877, 9.872, 16.585], [0.44, 7.589, 22.081], [7.512, 5.914, 19.056], [8.413, 7.59, 21.88], [7.613, 0.716, 19.774], [8.803, 8.744, 16.145], [9.721, 5.884, 20.291], [0.765, 9.336, 23.897], [3.611, 3.692, 17.993], [7.205, 9.114, 19.709], [2.277, 7.546, 11.268], [3.269, 5.454, 11.909], [5.595, 4.796, 17.269], [9.845, 9.288, 20.201], [8.708, 3.917, 15.246], [7.078, 2.592, 16.81], [2.22, 2.403, 16.5], [3.158, 0.505, 17.808], [0.584, 4.77, 14.297], [2.212, 0.499, 14.841], [2.464, 6.204, 11.067], [3.516, 8.677, 14.486], [7.642, 5.511, 16.602], [2.351, 5.834, 18.692], [4.253, 0.499, 16.899], [0.44, 1.903, 19.312], [0.584, 9.584, 19.69], [4.601, 7.852, 14.676], [1.915, 4.579, 14.576], [1.683, 2.552, 19.748]]}, "run_times": ["melt and quench of 2 cells with the learned potential PET-MAD, 64 runs (164 atoms): 2,804 to 8,060 s each on 4 vCPUs (AMD EPYC, Intel Xeon).", "r²SCAN relaxation, 128 runs (164 atoms): 140 to 1,223 s each on 16 vCPUs (AMD EPYC, Intel Xeon).", "HSE06 single point, 4 runs (164 atoms): 433 to 554 s each on 16 vCPUs (AMD EPYC)."]}